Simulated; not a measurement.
{"material": "amorphous SiO₂/largely crystalline HfO₂ with an oxide layer of 50% Ag and 50% Tl", "family": "dipole layers between amorphous silica and largely crystalline hafnia", "design": {"dopant": "Ag", "codopant": "Tl", "share": 50}, "added_cations_1e14_per_cm2": {"Ag": 3.63, "Tl": 3.63}, "method": "Learned potentials made this structure. NEP89 quenched the two films, and PET-MAD relaxed them, and then, with every mass set to 25 u, melted the middle of the stack at 5000 K, held it at 3200 K for 4.5 ps, cooled it to 1400 K in 9 ps and then to 100 K, and relaxed it. r²SCAN at 500 eV (PAW, Γ point, dipole correction) then relaxed it for up to 12 steps, towards 0.12 eV/Å. Atoms tagged 0 stayed where the potentials put them, and those tagged 2 moved as one body. The undoped stacks' and crystalline oxides' values were calculated beforehand in the DFT code, with the same PAW files. A threshold shift is the vacuum step of a blank, which is the same stack with a layer of HfO₂, less this stack's.", "check_against_measurements": "This method missed its check: for six elements, differences between mean shifts were 0.32 V off, where 0.25 was allowed and predicting no change gives 0.44. That supports a large change's direction, and not its size. The other quantities are unchecked. No measured shift was compared for Ag. No measured shift was compared for Tl.", "limits": "There is no silicon channel, gate metal or fixed charge, and the layer was put at the interface by hand. The potentials have no explicit long-range electrostatics. PET-MAD's energies favour large dipoles more than r²SCAN's do, so it probably exaggerates differences between layers. The slab's free faces can set its gap. The melt's height is fixed by an assumed volume for each oxide, which the added thickness mostly repeats.", "note": "This is one small glass. Its step scatters from glass to glass by 0.6 to 1.2 V, depending on the layer, so only the mean of many is a prediction. A state's shares are as the DFT code divides it among the atoms, and another division would give other shares.", "zero_of_the_shifts": "The blank only adds HfO₂ to HfO₂, which should shift nothing, yet its vacuum step lies 0.26 ± 0.05 V from that of the stack with no layer, for an unknown cause. So the zero of these shifts is unsure by about that much, and those from the blank were mostly more negative than the measured ones.", "threshold_shift_of_all_cells_V": {"mean": -0.949, "standard_error": 0.081, "cells": 123, "mean_from_the_stack_with_no_layer": -0.672}, "r2SCAN": {"vacuum_step_hafnia_less_silica_eV": -0.482, "slab_gap_eV": 2.426, "highest_filled_state_shares": {"O": 0.42, "Si": 0.0, "Hf": 0.04, "Ag": 0.53, "Tl": 0.01}, "lowest_empty_state_shares": {"O": 0.32, "Si": 0.02, "Hf": 0.02, "Ag": 0.33, "Tl": 0.3}, "threshold_shift_V": -0.066, "largest_force_left_eV_per_angstrom": 0.151, "dopants": {"Ag": {"effective_coordination_number": 2.98, "oxygen_bond_angstrom": 2.256, "share_of_its_oxygens_on_Si": 0.46, "share_of_its_oxygens_on_Hf": 0.62}, "Tl": {"effective_coordination_number": 2.7, "oxygen_bond_angstrom": 2.586, "share_of_its_oxygens_on_Si": 0.83, "share_of_its_oxygens_on_Hf": 0.33}}, "Si_O_Si_bridges": 43, "oxygens_on_one_Si": 10, "O_O_bonds": 0}, "structure_from_the_learned_potentials": {"cell_angstrom": [10.5, 10.5, 29.0], "elements": "O O Si Si O O O O O Si O O O Si Si Si O O Si O Si O O Si O Si O Si O O O O O O O Si Si O Si O Si Si Si O O O Si Si O Si O O O O Si O O Si O O O O O O Si O O O O O Si O Hf O O O O Hf Hf Hf O O O O O Hf O Hf O Hf O O O O Hf Hf O O Hf O O O Hf Hf Hf O O O O Hf O O Hf O O Hf Hf O O O O O O O O Hf O Hf O O O O Hf O O O Hf Hf O Hf O O Hf O O Ag Ag O Ag Tl Tl O O Tl Ag Tl", "tags": "010111000101001111101011001110110110000000100001010000011011101101010011221212221111212121112222121211121222112221121122122111121112122122211212111111111111", "positions_angstrom": [[4.548, 9.423, 6.383], [9.819, 3.458, 9.481], [1.286, 8.733, 8.992], [0.648, 2.588, 9.823], [3.906, 9.947, 16.342], [3.392, 1.273, 10.833], [8.358, 1.677, 8.553], [8.595, 7.397, 7.846], [8.01, 4.345, 7.658], [4.403, 5.427, 10.195], [7.079, 8.586, 5.893], [0.66, 1.482, 11.034], [4.397, 6.359, 8.77], [4.321, 5.8, 7.273], [6.922, 7.548, 14.748], [0.857, 0.181, 14.093], [8.805, 8.872, 9.946], [8.101, 5.052, 12.196], [9.344, 5.91, 11.589], [0.946, 1.65, 8.535], [9.338, 7.524, 9.265], [2.76, 8.645, 8.304], [5.875, 1.397, 9.795], [4.724, 8.558, 16.447], [8.089, 6.135, 5.667], [7.242, 4.876, 6.313], [7.489, 6.83, 16.051], [4.398, 2.17, 9.85], [5.589, 8.428, 15.067], [6.336, 0.711, 5.411], [8.112, 8.492, 14.15], [2.969, 5.789, 10.874], [6.229, 2.314, 7.45], [1.333, 0.04, 15.637], [2.302, 4.244, 12.895], [0.662, 1.818, 6.924], [0.393, 9.435, 6.317], [3.767, 2.085, 8.385], [6.037, 2.273, 5.853], [2.039, 2.406, 6.348], [8.977, 3.139, 8.122], [6.831, 1.205, 8.451], [1.98, 0.494, 11.247], [0.237, 0.528, 6.018], [6.647, 10.227, 7.83], [4.456, 2.57, 5.712], [3.451, 2.866, 6.967], [9.641, 8.012, 13.829], [1.895, 8.942, 5.875], [1.842, 4.725, 11.462], [9.952, 2.892, 6.839], [6.951, 3.549, 5.341], [3.434, 4.455, 7.249], [9.718, 8.455, 5.724], [8.378, 7.651, 6.259], [4.581, 3.772, 10.139], [1.798, 3.628, 10.228], [3.227, 8.516, 6.73], [10.494, 9.386, 13.561], [0.306, 5.245, 11.607], [2.003, 0.267, 12.867], [3.613, 6.975, 6.403], [6.443, 6.584, 13.515], [5.685, 5.886, 11.112], [6.135, 9.835, 6.332], [8.85, 6.219, 10.083], [0.512, 7.299, 9.168], [9.498, 7.33, 12.346], [0.296, 9.447, 7.93], [5.799, 5.492, 6.707], [6.491, 5.338, 12.473], [1.622, 9.646, 10.356], [1.525, 0.006, 22.129], [5.36, 8.76, 21.65], [1.246, 7.051, 20.019], [0.156, 0.009, 23.602], [9.163, 0.019, 19.83], [9.362, 1.755, 23.23], [1.524, 7.006, 22.128], [9.362, 8.754, 23.232], [1.229, 0.112, 19.791], [6.61, 3.657, 20.021], [8.649, 3.266, 16.128], [5.89, 8.602, 17.652], [5.405, 7.009, 23.608], [5.126, 8.662, 19.584], [8.217, 0.005, 23.658], [2.44, 7.208, 18.337], [2.637, 1.756, 21.846], [7.767, 3.506, 18.303], [9.334, 3.573, 19.734], [3.385, 9.201, 18.798], [0.157, 7.008, 23.603], [8.216, 3.506, 23.656], [4.109, 8.754, 23.233], [6.773, 7.006, 22.134], [9.045, 5.285, 17.914], [0.11, 5.261, 21.645], [9.736, 1.589, 16.127], [7.885, 1.756, 21.846], [10.371, 1.459, 14.178], [8.636, 8.763, 18.109], [5.344, 5.243, 19.541], [1.524, 3.506, 22.129], [2.304, 10.476, 17.538], [8.216, 7.005, 23.659], [5.405, 0.008, 23.607], [7.886, 5.257, 21.845], [6.521, 5.19, 17.948], [2.302, 3.386, 18.221], [7.887, 8.755, 21.846], [5.405, 3.508, 23.608], [4.109, 5.255, 23.234], [1.43, 5.326, 17.988], [8.955, 1.752, 18.163], [4.11, 1.754, 23.235], [7.729, 0.125, 18.286], [4.014, 6.852, 19.556], [0.11, 8.76, 21.646], [5.359, 5.26, 21.651], [0.808, 1.895, 17.578], [0.156, 3.507, 23.601], [2.964, 3.506, 23.656], [9.252, 6.979, 19.707], [3.672, 7.332, 16.682], [10.38, 1.689, 19.587], [1.387, 3.354, 19.945], [6.774, 0.005, 22.135], [6.42, 10.237, 19.878], [3.298, 1.661, 17.894], [6.551, 7.063, 19.873], [2.965, 0.005, 23.657], [7.792, 6.903, 18.085], [0.11, 1.76, 21.644], [2.638, 8.756, 21.842], [10.416, 7.041, 14.821], [9.361, 5.256, 23.231], [6.773, 3.506, 22.134], [5.358, 1.761, 21.65], [10.378, 5.328, 19.483], [1.041, 8.673, 17.895], [2.964, 7.005, 23.656], [10.248, 8.782, 19.494], [2.637, 5.256, 21.844], [5.845, 4.006, 13.07], [4.837, 1.694, 19.479], [9.542, 5.211, 15.518], [8.372, 0.233, 16.263], [7.24, 3.575, 14.61], [6.53, 8.694, 10.752], [5.957, 1.072, 15.559], [6.55, 1.84, 17.846], [3.957, 4.224, 18.651], [3.758, 2.754, 13.793], [9.536, 10.194, 11.478], [2.326, 6.638, 14.288]]}, "structure_after_r2SCAN": {"cell_angstrom": [10.5, 10.5, 29.0], "elements": "O O Si Si O O O O O Si O O O Si Si Si O O Si O Si O O Si O Si O Si O O O O O O O Si Si O Si O Si Si Si O O O Si Si O Si O O O O Si O O Si O O O O O O Si O O O O O Si O Hf O O O O Hf Hf Hf O O O O O Hf O Hf O Hf O O O O Hf Hf O O Hf O O O Hf Hf Hf O O O O Hf O O Hf O O Hf Hf O O O O O O O O Hf O Hf O O O O Hf O O O Hf Hf O Hf O O Hf O O Ag Ag O Ag Tl Tl O O Tl Ag Tl", "tags": "010111000101001111101011001110110110000000100001010000011011101101010011221212221111212121112222121211121222112221121122122111121112122122211212111111111111", "positions_angstrom": [[4.548, 9.423, 6.383], [9.832, 3.443, 9.479], [1.286, 8.733, 8.992], [0.665, 2.574, 9.821], [3.826, 9.575, 16.026], [3.413, 1.238, 10.792], [8.358, 1.677, 8.553], [8.595, 7.397, 7.846], [8.01, 4.345, 7.658], [4.415, 5.4, 10.166], [7.079, 8.586, 5.893], [0.694, 1.479, 11.032], [4.397, 6.359, 8.77], [4.321, 5.8, 7.273], [7.111, 7.391, 14.601], [0.869, -0.193, 13.87], [8.861, 8.809, 10.062], [8.094, 4.758, 11.971], [9.356, 5.656, 11.449], [0.946, 1.65, 8.535], [9.343, 7.492, 9.28], [2.76, 8.645, 8.304], [5.888, 1.394, 9.794], [4.798, 8.295, 16.18], [8.089, 6.135, 5.667], [7.242, 4.876, 6.313], [7.52, 6.482, 15.833], [4.408, 2.156, 9.844], [5.763, 8.279, 14.849], [6.336, 0.711, 5.411], [8.412, 8.281, 14.174], [2.996, 5.721, 10.899], [6.229, 2.314, 7.45], [1.207, -0.122, 15.45], [2.363, 4.068, 12.854], [0.662, 1.818, 6.924], [0.393, 9.435, 6.317], [3.767, 2.085, 8.385], [6.037, 2.273, 5.853], [2.039, 2.406, 6.348], [8.977, 3.139, 8.122], [6.831, 1.205, 8.451], [2.008, 0.481, 11.203], [0.237, 0.528, 6.018], [6.647, 10.227, 7.83], [4.456, 2.57, 5.712], [3.451, 2.866, 6.967], [9.837, 7.623, 13.732], [1.895, 8.942, 5.875], [1.901, 4.596, 11.443], [9.952, 2.892, 6.839], [6.951, 3.549, 5.341], [3.434, 4.455, 7.249], [9.718, 8.455, 5.724], [8.378, 7.651, 6.259], [4.62, 3.757, 10.108], [1.875, 3.574, 10.147], [3.227, 8.516, 6.73], [10.913, 8.813, 13.398], [0.329, 5.026, 11.538], [2.07, 0.154, 12.794], [3.613, 6.975, 6.403], [6.692, 6.564, 13.257], [5.725, 5.856, 11.029], [6.135, 9.835, 6.332], [8.884, 6.109, 9.977], [0.512, 7.299, 9.168], [9.46, 7.023, 12.281], [0.296, 9.447, 7.93], [5.799, 5.492, 6.707], [6.556, 5.245, 12.332], [1.609, 9.638, 10.336], [1.619, -0.411, 21.829], [5.454, 8.344, 21.35], [1.352, 6.641, 19.702], [0.251, -0.407, 23.302], [9.25, -0.41, 19.529], [9.456, 1.339, 22.929], [1.619, 6.589, 21.828], [9.456, 8.338, 22.932], [1.322, -0.293, 19.433], [6.683, 3.244, 19.72], [8.752, 2.853, 15.805], [5.94, 8.441, 17.393], [5.499, 6.592, 23.308], [5.186, 8.271, 19.308], [8.311, -0.411, 23.358], [2.535, 6.8, 18.026], [2.731, 1.339, 21.545], [7.831, 3.077, 18.026], [9.402, 3.147, 19.443], [3.444, 8.802, 18.52], [0.252, 6.592, 23.302], [8.311, 3.09, 23.356], [4.204, 8.338, 22.933], [6.868, 6.59, 21.834], [9.146, 4.852, 17.631], [0.204, 4.845, 21.345], [9.728, 1.118, 15.856], [7.979, 1.34, 21.546], [10.082, 0.801, 13.768], [8.728, 8.339, 17.809], [5.419, 4.829, 19.239], [1.619, 3.09, 21.828], [2.314, 10.122, 17.349], [8.31, 6.588, 23.359], [5.5, -0.409, 23.307], [7.98, 4.84, 21.545], [6.607, 4.766, 17.648], [2.36, 3.004, 17.884], [7.982, 8.339, 21.546], [5.5, 3.091, 23.308], [4.203, 4.839, 22.934], [1.509, 4.947, 17.665], [8.99, 1.302, 17.866], [4.204, 1.338, 22.935], [7.747, -0.327, 18.011], [4.11, 6.46, 19.24], [0.205, 8.344, 21.346], [5.453, 4.844, 21.351], [0.838, 1.537, 17.346], [0.251, 3.091, 23.3], [3.059, 3.09, 23.356], [9.357, 6.553, 19.429], [3.85, 6.974, 16.384], [10.433, 1.293, 19.289], [1.464, 2.994, 19.636], [6.868, -0.412, 21.835], [6.499, 9.845, 19.631], [3.371, 1.286, 17.594], [6.631, 6.662, 19.55], [3.059, -0.411, 23.357], [7.915, 6.455, 17.842], [0.204, 1.344, 21.343], [2.732, 8.34, 21.542], [10.601, 6.581, 14.66], [9.455, 4.839, 22.93], [6.868, 3.09, 21.834], [5.453, 1.345, 21.35], [10.492, 4.895, 19.188], [1.122, 8.25, 17.57], [3.058, 6.589, 23.355], [10.332, 8.366, 19.188], [2.731, 4.84, 21.544], [5.796, 4.041, 13.059], [4.827, 1.248, 19.233], [9.744, 4.731, 15.231], [8.275, -0.133, 15.975], [7.272, 3.39, 14.442], [6.665, 8.665, 11.136], [5.851, 0.895, 15.344], [6.585, 1.446, 17.559], [4.012, 3.849, 18.35], [3.878, 3.628, 14.526], [9.407, 10.246, 11.645], [2.502, 6.838, 13.959]]}, "run_times": ["melt and quench of 2 cells with the learned potential PET-MAD, 64 runs (156 atoms): 1,989 to 6,281 s each on 4 vCPUs (AMD EPYC, Intel Xeon).", "r²SCAN relaxation, 124 runs (156 atoms): 122 to 889 s each on 16 vCPUs (AMD EPYC, Intel Xeon).", "HSE06 single point, 4 runs (156 atoms): 450 to 810 s each on 16 vCPUs (AMD EPYC, Intel Xeon)."]}